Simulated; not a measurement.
{"formula": "Tl2Cd2UO6", "space_group": "C2/m", "property": "band gap", "method": {"name": "HSE06, without phonons or spin–orbit coupling, but for the values that name the coupling", "program": "dft", "known_error": "In our three tests on gaps that end in an empty f level, HSE06 without spin–orbit coupling lay 0 to 1.1 eV above the measured optical gap."}, "notes": ["HSE06's band edges were sought on its k-mesh, at points where the ground state's bands lie at or near their edges, and where its own levels pointed to a narrower gap. So a place that symmetry doesn't fix is usually taken from those bands, and is only rough.", "The change that spin–orbit coupling makes to the gap is from HSE06 made self-consistent with it.", "Coordinates of k are in the reciprocal axes of the conventional cell."], "values": {"band_gap_eV": 2.73, "gap_type": "indirect", "valence_top_at": "Γ", "conduction_bottom_at": "near k = (0.5, 0, −0.5)", "least_direct_gap_eV": 2.8, "least_direct_gap_at": "Γ", "band_gap_with_spin_orbit_eV": 2.61, "least_direct_gap_with_spin_orbit_eV": 2.68}, "structure": {"cell": {"a": 5.901, "b": 10.017, "c": 6.861, "beta": 108.79}, "sites": [["Tl", "4g", 0, 0.1752, 0], ["Cd", "4h", 0, 0.3365, 0.5], ["U", "2c", 0, 0, 0.5], ["O", "4i", 0.2343, 0, 0.3202], ["O", "8j", 0.2111, 0.1528, 0.6756]], "relaxed_in": "r²SCAN", "starting_structure": "a calculated one from the Alexandria database"}, "ground_state": {"method": "r²SCAN", "program": "dft", "energy_above_hull_meV_per_atom": 87, "band_gap_eV": 1.53, "band_gap_with_spin_orbit_eV": 1.4, "magnetic_order": "none"}, "run_times": {"this_property": ["HSE06 single point with band energies, 2 runs (11 atoms): 35 s (3×3×3 k-mesh, bands at 2 k-points) and 78 s (48 k-points, bands at 6 k-points) on 16 vCPUs (Intel Xeon).", "HSE06+SOC single point with band energies (11 atoms, 3×3×3 k-mesh, bands at 2 k-points): 4.2 min on 16 vCPUs (Intel Xeon).", "Together these used 97 vCPU-minutes."]}}